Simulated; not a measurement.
{"formula": "BaIrAl2", "space_group": "Cmcm", "property": "orbital make-up of the electronic states", "method": {"name": "r²SCAN, with Löwdin's projections of the states", "program": "our DFT code", "known_error": "In our tests on 61 crystals, our DFT code and VASP agreed within 0.05 eV on a centre and 1 point on a share nine times in ten, but another choice of orbitals often changes a share by 10 to 60% of itself, and typically moves a centre by 0.1 eV, or by 0.3 for an early metal's d and 0.7 for a metal's p."}, "notes": ["Our DFT code projects the states on free atoms' orbitals, made orthogonal by Löwdin's method, and our own script averages over energy, so counts and shares are approximate.", "A shell's centre is the mean energy of the middle 80% of its filled states, over all its element's atoms, and its marks are the means around their 10% and 90% points. Its count includes its share of the bonds, so a formally empty shell has one too.", "Energies are from the Fermi level, and states are counted down to −12 eV, or −17 for Ba 5p and Al 3p. A shell may have gaps between its marks, so its centre is a mean and needn't be a level. Weight in a distant band can pull a mark far out, and the centre too.", "Densities of states are of both spins, and are converged to about 5%, except beside narrow peaks and in dips. Those at the Fermi level are averaged over about 0.1 eV, so beside a steep edge they take in its tail.", "The rest of the states lies in shells that aren't named, such as most elements' outer s, or in no orbital, as between the atoms. Most metals' empty p shells aren't projected on, so their neighbours' counts and shares take in part of that weight.", "The empty d shell of Ba is projected on for the shares, and not for the counts.", "The d shell of Ba is wide enough to take in part of the neighbours' states, so its weight at the Fermi level can be too high.", "These states are calculated without spin–orbit coupling, which would split Ba 5p and Ir 5d."], "values": {"filled_shells": {"Ba 5p": {"electrons_per_atom": 6.0, "centre_eV": -13.78, "lower_mark_eV": -14.2, "upper_mark_eV": -13.3}, "Ir 5d": {"electrons_per_atom": 8.4, "centre_eV": -2.7, "lower_mark_eV": -4.5, "upper_mark_eV": -1.3}, "Al 3p": {"electrons_per_atom": 2.4, "centre_eV": -2.98, "lower_mark_eV": -7.2, "upper_mark_eV": -0.4}}, "states_at_the_fermi_level_per_eV_per_atom": 0.4, "mean_states_per_eV_per_atom_in_ranges_from_the_fermi_level": {"−1.5 to 0 eV": 0.53, "−0.3 to 0 eV": 0.48, "0 to 0.3 eV": 0.48, "0 to 1.5 eV": 0.46}, "shares_at_the_fermi_level_percent": {"Al 3p": 47, "Ba 5d": 22, "Ir 5d": 19, "the rest": 12}, "states_at_the_fermi_level_per_eV_per_atom_of_its_element": {"Ba 5d": 0.35, "Ir 5d": 0.31, "Al 3p": 0.37}}, "structure": {"cell": {"a": 4.276, "b": 12.299, "c": 7.306}, "sites": [["Ba", "4c", 0, 0.043, 0.25], ["Ir", "4c", 0, 0.7827, 0.25], ["Al", "8f", 0, 0.3054, 0.0642]], "relaxed_in": "r²SCAN", "starting_structure": "a calculated one from the Alexandria database"}, "ground_state": {"method": "r²SCAN", "program": "our DFT code", "energy_above_hull_meV_per_atom": 0, "magnetic_order": "none"}, "notes_on_the_results": {"notes": ["Within 1.5 eV of the Fermi level the density of states, per eV and atom and averaged over about 0.1 eV, is highest (0.78) at −0.75 eV. It stays above half of that from −1.23 to +1.13 eV. Within 1.5 eV of the Fermi level it is lowest (0.26) at +1.45 eV."]}, "run_times": {"this_property": ["Our DFT code, r²SCAN single point with density of states, 2 runs (8 atoms, 405 k-points, 2,304-point k-mesh for the density of states): 20 to 25 s each on 16 vCPUs (AMD EPYC).", "Of these, the runs added for the analysis of the shells (methods run: r²SCAN) used 6.7 vCPU-minutes.", "Of these, the runs added for the analysis of the Fermi level (methods run: r²SCAN) used 5.3 vCPU-minutes.", "A calculation may also rest on runs that weren't added for it."]}}